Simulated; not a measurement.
{"material": "amorphous SiO₂/largely crystalline HfO₂ with an oxide layer of 50% Gd and 50% Ti", "family": "dipole layers between amorphous silica and largely crystalline hafnia", "design": {"dopant": "Gd", "codopant": "Ti", "share": 50}, "added_cations_1e14_per_cm2": {"Gd": 3.63, "Ti": 3.63}, "method": "Learned potentials made this structure. NEP89 quenched the two films, and PET-MAD relaxed them, and then, with every mass set to 25 u, melted the middle of the stack at 5000 K, held it at 3200 K for 4.5 ps, cooled it to 1400 K in 9 ps and then to 100 K, and relaxed it. r²SCAN in VASP at 420 eV (PAW, Γ point, dipole correction) then relaxed it for up to 12 steps, towards 0.12 eV/Å. Atoms tagged 0 stayed where the potentials put them, and those tagged 2 moved as one body. A threshold shift is the vacuum step of a blank, which is the same stack with a layer of HfO₂, less this stack's. The learned potential is poor for open 4f shells, so it melted Y in place of Gd, and only the DFT relaxation tells the two apart. There Gd is trivalent, with its 4f electrons held in the core, so their levels are left out of the gap. Our DFT code has no PAW file of Eu, Gd or Yb with 4f in the core, so VASP calculated these cells. The undoped ones are our DFT code's.", "check_against_measurements": "This method missed its check: for six elements, differences between mean shifts were 0.32 V off, where 0.25 was allowed and predicting no change gives 0.44. That supports a large change's direction, and not its size. The other quantities are unchecked. Measured with Gd alone, in other stacks: about −0.35 V from a cap of unknown dose, though +0.11 V without the gate's silicon overlayer (Caraveo-Frescas et al., Applied Physics Letters, 2012). Measured with Ti alone, in other stacks: about +0.25 V for 1 nm of its oxide (Maeng et al., Applied Physics Letters 96, 082905, 2010).", "limits": "There is no silicon channel, gate metal or fixed charge, and the layer was put at the interface by hand. The potentials have no explicit long-range electrostatics. PET-MAD's energies favour large dipoles more than r²SCAN's do, so it probably exaggerates differences between layers. The slab's free faces can set its gap. The melt's height is fixed by an assumed volume for each oxide, which the added thickness mostly repeats.", "note": "This is one small glass. Its step scatters from glass to glass by 0.6 to 1.2 V, depending on the layer, so only the mean of many is a prediction. A state's shares are of its weight inside VASP's PAW spheres, and another division would give other shares.", "zero_of_the_shifts": "The blank only adds HfO₂ to HfO₂, which should shift nothing, yet its vacuum step lies 0.26 ± 0.05 V from that of the stack with no layer, for an unknown cause. So the zero of these shifts is unsure by about that much, and those from the blank were mostly more negative than the measured ones.", "threshold_shift_of_all_cells_V": {"mean": -0.309, "standard_error": 0.072, "cells": 126, "mean_from_the_stack_with_no_layer": -0.04}, "r2SCAN": {"vacuum_step_hafnia_less_silica_eV": -1.169, "slab_gap_eV": 3.158, "highest_filled_state_shares": {"O": 0.97, "Si": 0.0, "Hf": 0.02, "Ti": 0.0, "Gd": 0.01}, "lowest_empty_state_shares": {"O": 0.11, "Si": 0.0, "Hf": 0.05, "Ti": 0.83, "Gd": 0.01}, "threshold_shift_V": -0.508, "largest_force_left_eV_per_angstrom": 0.162, "dopants": {"Gd": {"effective_coordination_number": 5.85, "oxygen_bond_angstrom": 2.317, "share_of_its_oxygens_on_Si": 0.33, "share_of_its_oxygens_on_Hf": 0.75}, "Ti": {"effective_coordination_number": 4.85, "oxygen_bond_angstrom": 1.915, "share_of_its_oxygens_on_Si": 0.22, "share_of_its_oxygens_on_Hf": 0.67}}, "Si_O_Si_bridges": 43, "oxygens_on_one_Si": 11, "O_O_bonds": 0}, "structure_from_the_learned_potentials": {"cell_angstrom": [10.5, 10.5, 29.0], "elements": "O O O O Si O O Si Si Si O O Si O O O O Si Si O O O O O Si Si O Si O O O O O Si Si Si O Si Si Si Si O O O O O O Si O O O O O O O O O O Si Si Si O O Si O O Si O O O Si O O O Hf O O Hf O O O Hf O O Hf O Hf Hf O O O O Hf Hf Hf O O O Hf Hf O O O O O O O Hf Hf Hf Hf O O Hf Hf O O O O Hf O O Hf Hf O Hf O Hf O O O Hf O O O O O O Hf O O O O O O O Ti Gd Gd O O O O O Ti Ti O O O O Ti Gd Gd O O O", "tags": "0100101111100111011011101001101010000000011100100110101000010000011011102121121212222122211211122112222222111111122211111211211212121212222212111111111111111111111111", "positions_angstrom": [[6.782, 2.084, 7.557], [9.486, 8.403, 10.748], [2.41, 1.189, 8.355], [6.141, 0.869, 5.318], [1.661, 5.231, 12.136], [6.708, 7.78, 6.586], [8.515, 10.11, 12.694], [1.286, 0.844, 12.346], [9.848, 4.889, 9.804], [6.412, 8.349, 12.079], [8.608, 4.477, 15.298], [4.824, 8.987, 5.438], [7.979, 6.825, 7.004], [2.397, 3.781, 12.223], [4.805, 4.727, 12.19], [2.776, 6.317, 11.704], [10.348, 5.186, 8.239], [2.738, 0.365, 9.754], [8.345, 7.574, 9.918], [9.706, 1.882, 7.96], [1.863, 1.175, 10.85], [7.59, 7.577, 12.963], [8.692, 6.011, 10.342], [5.014, 4.557, 7.754], [5.514, 0.892, 11.276], [10.426, 5.354, 6.624], [1.465, 5.712, 6.172], [7.73, 3.534, 14.335], [2.159, 9.371, 9.371], [2.702, 5.34, 8.45], [9.226, 3.473, 10.251], [10.083, 3.88, 6.067], [0.581, 9.854, 12.129], [9.359, 0.531, 8.794], [7.016, 2.098, 5.944], [4.957, 0.007, 6.046], [5.346, 5.989, 5.496], [6.513, 0.741, 8.414], [1.21, 9.049, 8.078], [5.143, 7.518, 6.106], [9.977, 2.309, 6.413], [6.957, 8.147, 10.509], [2.394, 0.658, 13.459], [3.714, 8.011, 14.427], [9.336, 6.486, 6.129], [7.905, 10.429, 8.433], [4.217, 0.203, 10.343], [2.366, 6.455, 7.323], [0.948, 1.643, 6.078], [5.754, 9.906, 12.13], [6.322, 1.284, 9.9], [7.331, 5.355, 7.193], [0.466, 5.252, 10.985], [8.602, 1.874, 5.604], [3.901, 3.608, 10.023], [1.222, 7.476, 7.868], [6.362, 3.542, 5.544], [3.753, 7.246, 6.969], [2.174, 0.802, 6.758], [4.39, 6.174, 11.555], [5.979, 4.816, 6.474], [10.334, 9.829, 8.353], [5.356, 10.391, 7.643], [4.13, 4.898, 9.071], [1.809, 9.721, 6.73], [4.765, 6.093, 9.96], [3.915, 3.45, 11.661], [3.577, 0.885, 5.938], [9.369, 0.608, 10.45], [4.517, 2.019, 12.04], [9.594, 9.813, 11.566], [8.545, 7.534, 8.324], [7.681, 5.688, 21.856], [1.255, 7.982, 15.787], [2.429, 6.807, 22.152], [2.411, 6.643, 20.008], [8.302, 10.005, 15.584], [9.431, 1.556, 22.154], [7.258, 9.946, 18.746], [7.679, 8.214, 21.664], [3.221, 2.949, 15.656], [4.179, 4.224, 23.253], [4.171, 2.967, 21.669], [5.93, 8.18, 23.615], [2.429, 1.558, 22.154], [4.382, 9.813, 19.039], [5.931, 6.806, 22.147], [4.179, 9.473, 23.25], [2.432, 5.373, 23.682], [2.074, 9.034, 19.078], [9.449, 6.886, 20.038], [0.676, 8.214, 21.666], [5.773, 0.736, 18.671], [0.589, 5.894, 19.352], [2.778, 0.17, 17.946], [5.933, 5.372, 23.676], [0.678, 2.964, 21.671], [4.192, 1.55, 17.668], [7.89, 8.109, 19.312], [5.93, 1.556, 22.152], [9.43, 2.928, 23.624], [2.427, 8.18, 23.622], [5.93, 0.12, 23.679], [2.431, 0.122, 23.68], [4.179, 0.441, 21.86], [7.679, 2.964, 21.668], [7.572, 4.826, 18.013], [9.415, 4.478, 17.045], [5.169, 2.712, 16.131], [0.629, 2.574, 19.254], [3.985, 7.903, 19.483], [9.551, 2.616, 17.729], [9.929, 4.273, 19.568], [0.679, 9.469, 23.251], [7.68, 9.468, 23.249], [9.43, 0.119, 23.681], [6.892, 1.914, 17.466], [7.59, 7.578, 17.427], [6.087, 1.924, 20.106], [8.75, 2.303, 11.88], [6.294, 9.181, 14.391], [7.68, 0.439, 21.862], [7.644, 7.972, 15.258], [5.983, 6.03, 17.326], [9.429, 8.177, 23.619], [0.584, 10.02, 19.889], [1.77, 4.086, 18.424], [7.681, 4.222, 23.249], [5.941, 7.169, 19.785], [9.429, 5.371, 23.678], [4.726, 4.449, 17.198], [0.68, 4.221, 23.255], [2.072, 1.261, 19.986], [5.929, 2.932, 23.62], [9.578, 1.402, 20.042], [0.68, 0.438, 21.861], [0.682, 5.686, 21.862], [2.428, 2.931, 23.626], [9.432, 6.805, 22.149], [4.171, 8.216, 21.666], [6.904, 1.515, 12.222], [4.179, 5.69, 21.861], [2.622, 5.934, 15.897], [0.84, 5.75, 13.453], [9.427, 6.968, 14.837], [5.1, 7.428, 12.203], [3.13, 7.816, 15.993], [9.183, 6.08, 12.796], [4.094, 10.14, 14.178], [0.763, 0.696, 18.017], [0.72, 4.356, 15.953], [4.299, 7.302, 17.59], [0.044, 1.886, 12.573], [10.492, 6.202, 17.479], [2.497, 4.262, 16.613], [7.225, 0.339, 14.06], [9.599, 9.254, 18.926], [6.216, 3.704, 14.776], [8.281, 2.003, 14.288], [6.288, 6.53, 15.514], [0.669, 6.37, 15.437], [8.908, 0.421, 17.431], [7.821, 3.152, 19.425], [3.266, 9.748, 16.305], [8.206, 4.093, 12.826], [5.668, 1.082, 14.884]]}, "structure_after_r2SCAN": {"cell_angstrom": [10.5, 10.5, 29.0], "elements": "O O O O Si O O Si Si Si O O Si O O O O Si Si O O O O O Si Si O Si O O O O O Si Si Si O Si Si Si Si O O O O O O Si O O O O O O O O O O Si Si Si O O Si O O Si O O O Si O O O Hf O O Hf O O O Hf O O Hf O Hf Hf O O O O Hf Hf Hf O O O Hf Hf O O O O O O O Hf Hf Hf Hf O O Hf Hf O O O O Hf O O Hf Hf O Hf O Hf O O O Hf O O O O O O Hf O O O O O O O Ti Gd Gd O O O O O Ti Ti O O O O Ti Gd Gd O O O", "tags": "0100101111100111011011101001101010000000011100100110101000010000011011102121121212222122211211122112222222111111122211111211211212121212222212111111111111111111111111", "positions_angstrom": [[6.782, 2.084, 7.557], [9.464, 8.494, 10.764], [2.41, 1.189, 8.355], [6.141, 0.869, 5.318], [1.647, 5.338, 12.059], [6.708, 7.78, 6.586], [8.461, 10.327, 12.642], [1.156, 1.058, 12.331], [9.821, 4.918, 9.779], [6.379, 8.415, 11.984], [8.772, 4.815, 14.865], [4.824, 8.987, 5.438], [7.979, 6.825, 7.004], [2.348, 3.868, 12.227], [4.775, 4.725, 12.187], [2.801, 6.362, 11.578], [10.348, 5.186, 8.239], [2.688, 0.4, 9.762], [8.365, 7.621, 9.912], [9.706, 1.882, 7.96], [1.818, 1.242, 10.839], [7.586, 7.813, 12.945], [8.716, 6.074, 10.353], [5.014, 4.557, 7.754], [5.48, 0.936, 11.244], [10.426, 5.354, 6.624], [1.465, 5.712, 6.172], [7.766, 3.754, 14.154], [2.136, 9.394, 9.391], [2.702, 5.34, 8.45], [9.121, 3.512, 10.113], [10.083, 3.88, 6.067], [0.526, 10.02, 12.183], [9.359, 0.531, 8.794], [7.016, 2.098, 5.944], [4.957, 0.007, 6.046], [5.346, 5.989, 5.496], [6.513, 0.741, 8.414], [1.21, 9.049, 8.078], [5.143, 7.518, 6.106], [9.977, 2.309, 6.413], [6.95, 8.175, 10.444], [2.173, 1.051, 13.526], [3.71, 8.505, 14.128], [9.336, 6.486, 6.129], [7.905, 10.429, 8.433], [4.189, 0.302, 10.291], [2.366, 6.455, 7.323], [0.948, 1.643, 6.078], [5.695, 9.923, 11.993], [6.352, 1.315, 9.904], [7.331, 5.355, 7.193], [0.463, 5.221, 10.927], [8.602, 1.874, 5.604], [3.886, 3.608, 10.031], [1.222, 7.476, 7.868], [6.362, 3.542, 5.544], [3.753, 7.246, 6.969], [2.174, 0.802, 6.758], [4.417, 6.176, 11.521], [5.979, 4.816, 6.474], [10.334, 9.829, 8.353], [5.356, 10.391, 7.643], [4.13, 4.898, 9.071], [1.809, 9.721, 6.73], [4.826, 6.072, 9.936], [3.846, 3.471, 11.672], [3.577, 0.885, 5.938], [9.357, 0.662, 10.422], [4.412, 2.007, 12.067], [9.56, 9.906, 11.582], [8.545, 7.534, 8.324], [7.725, 6.14, 21.562], [1.347, 8.435, 15.618], [2.473, 7.259, 21.859], [2.452, 7.095, 19.736], [8.394, 10.255, 15.439], [9.475, 2.007, 21.86], [7.332, 10.358, 18.485], [7.723, 8.666, 21.37], [3.305, 3.375, 15.431], [4.223, 4.675, 22.959], [4.215, 3.419, 21.376], [5.974, 8.632, 23.322], [2.473, 2.01, 21.86], [4.454, 10.24, 18.784], [5.975, 7.258, 21.854], [4.222, 9.924, 22.957], [2.476, 5.825, 23.389], [2.152, 9.495, 18.874], [9.495, 7.312, 19.765], [0.72, 8.665, 21.373], [5.85, 1.132, 18.402], [0.641, 6.301, 19.119], [2.853, 0.612, 17.734], [5.976, 5.823, 23.382], [0.721, 3.416, 21.378], [4.247, 1.994, 17.487], [7.948, 8.553, 19.085], [5.974, 2.008, 21.859], [9.474, 3.38, 23.33], [2.471, 8.632, 23.328], [5.973, 0.572, 23.385], [2.474, 0.574, 23.386], [4.223, 0.893, 21.567], [7.723, 3.416, 21.375], [7.649, 5.237, 17.638], [9.479, 4.931, 16.712], [5.22, 3.124, 15.983], [0.686, 3.028, 18.978], [4.023, 8.35, 19.223], [9.656, 3.102, 17.416], [9.984, 4.696, 19.307], [0.723, 9.921, 22.958], [7.724, 9.92, 22.956], [9.474, 0.57, 23.387], [6.967, 2.348, 17.251], [7.614, 7.957, 17.235], [6.136, 2.306, 19.839], [8.631, 2.371, 11.69], [6.28, 9.541, 14.416], [7.724, 0.891, 21.568], [7.68, 8.292, 15.127], [6.008, 6.448, 17.16], [9.473, 8.629, 23.325], [0.642, 10.463, 19.632], [1.853, 4.535, 18.234], [7.725, 4.674, 22.955], [5.986, 7.592, 19.538], [9.473, 5.823, 23.384], [4.741, 4.869, 17.029], [0.724, 4.672, 22.962], [2.121, 1.717, 19.721], [5.973, 3.383, 23.327], [9.621, 1.866, 19.749], [0.724, 0.889, 21.567], [0.726, 6.138, 21.569], [2.472, 3.383, 23.332], [9.476, 7.257, 21.856], [4.215, 8.668, 21.373], [6.793, 1.614, 12.24], [4.223, 6.142, 21.568], [2.741, 6.363, 15.637], [0.855, 6.016, 13.319], [9.49, 7.286, 14.786], [5.163, 7.391, 12.186], [3.211, 8.254, 15.736], [9.139, 6.158, 12.841], [4.047, 10.663, 13.987], [0.836, 1.114, 17.776], [0.829, 4.798, 15.758], [4.355, 7.74, 17.357], [-0.099, 2.095, 12.433], [10.568, 6.609, 17.257], [2.629, 4.7, 16.419], [7.239, 0.605, 14.07], [9.659, 9.683, 18.709], [6.308, 4.083, 14.666], [8.293, 2.237, 14.327], [6.312, 6.862, 15.349], [0.78, 6.787, 15.26], [9.018, 0.876, 17.172], [7.876, 3.592, 19.13], [3.357, 10.174, 16.115], [8.1, 4.151, 12.582], [5.679, 1.452, 14.858]]}, "run_times": ["melt and quench of 2 cells with the learned potential PET-MAD, 64 runs (166 atoms): 3,699 to 5,642 s each on 4 vCPUs (AMD EPYC).", "r²SCAN relaxation in VASP, 128 runs (166 atoms): 1,316 to 18,866 s each on 16 vCPUs (AMD EPYC, Intel Xeon).", "HSE06 single point in VASP, 4 runs (166 atoms): 1,279 to 2,992 s each on 16 vCPUs (AMD EPYC, Intel Xeon)."]}